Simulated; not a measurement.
{"formula": "MnFe2", "space_group": "I4/mmm", "property": "optical response and colour of a metal", "method": {"name": "r²SCAN", "program": "dft", "known_error": "In our tests on 21 metals, its reflectance near 633 nm missed the measured one by 4 percentage points in the median, but by 19 to 28 in copper, TiN and AuAl₂, and in an earlier test by 38 in VN."}, "notes": ["The spectrum is that of independent particles, without local fields or spin–orbit coupling. The free electrons' damping isn't calculated, but taken as 0.1 eV. The transitions between bands are smeared by 0.1 eV, and their lifetimes, which would smooth peaks and dips, are left out.", "A reflectance is a flat surface's at normal incidence, and the colour is that of its mirror reflection in daylight. They and ε are means over polarisations. The film is free-standing and has that mean ε, and the sunlight is AM1.5G. The sphere is far smaller than the wavelength, and a value for a range is a mean over photon energy.", "These are the figures of the magnetic order that is given, and can change much with that order. The plasma energy and colour can be far off if the moments are false.", "The lowest plasmon is taken as the first energy at which ε₁ rises through zero with an ε₂ under 2, or under 5 if that zero is sharp. The strongest peak of energy loss can lie far higher. Over 8 eV ε₁ often grazes zero, so the plasmon can be many eV wide, and another zero could have counted. Its energy hasn't been tested against measurement.", "The remaining notes are on the crystal's structure and ground state.", "r²SCAN puts the magnetic metals Cr, Fe and Co too low in energy beside many of their compounds, so one that has been made can seem unstable, most of all where that element is among its competing phases.", "r²SCAN can give a metal moments that are too large, or that the real one lacks, and can choose the wrong order.", "r²SCAN's large moments on Mn made several metals' volumes over 5% too large in our tests."], "caution": "The crystal's structure or ground state is in some doubt; see the notes after the results.", "structure": {"cell": {"a": 2.94, "c": 8.5}, "sites": [["Mn", "2a", 0, 0, 0], ["Fe", "4e", 0, 0, 0.3272]], "relaxed_in": "r²SCAN", "starting_structure": "a calculated one from the Alexandria database"}, "values": {"unscreened_plasma_energy_of_free_electrons_eV": 2.6, "least_unscreened_plasma_energy_over_polarisations_eV": 1.36, "polarisation_of_plasmon_and_onset": "across c", "lowest_plasmon_eV": 15.33, "interband_onset_eV": null, "reflectance_percent": {"450 nm": 58, "550 nm": 63, "633 nm": 66, "650 nm": 66}, "permittivity_at_633_nm": {"ε1": -6.7, "ε2": 33}, "interband_ε2": {"0.5 eV": 83, "0.75 eV": 69, "1 eV": 51, "1.25 eV": 45, "1.5 eV": 42, "2 eV": 32, "3 eV": 16, "5 eV": 7.4}, "plasmonic_quality_−ε1/ε2_at_633_nm": 0.2, "colour_CIELAB": {"L*": 84, "a*": 0, "b*": 5, "C*": 5}, "sunlight_absorbed_by_an_opaque_piece_percent": 35, "daylight_through_a_10_nm_film_percent": 16, "width_of_hyperbolic_range_eV": 0.0, "absorption_of_a_small_sphere_in_water_um2_per_um3": {"400 to 700 nm": 13, "700 to 1350 nm": 3.1}, "mean_interband_ε2_from_800_to_2500_nm": 56}, "ground_state": {"method": "r²SCAN", "program": "dft", "energy_above_hull_meV_per_atom": 101, "magnetic_order": "antiferromagnetic"}, "notes_on_the_results": {"notes": ["The free electrons' plasma energy is 2.60 eV (3.0 across c and 1.4 along c). The plasmon is given for light polarised across c, where the crystal conducts best. That polarisation's ε₁ first rises through zero at 0.46 eV, but with an ε₂ of 120 that is too damped to count as a plasmon. The lowest zero that is sharp, or has little loss, is the plasmon at 15.33 eV.", "For light polarised across c, the ε₂ of the transitions between bands is already over 1 at 0.3 eV, the lowest energy that is looked at, so no onset is given. A clear window, in which it stays under 1 just above the plasmon, is looked for only where the plasmon lies under 5 eV.", "At 633 nm, by axis, ε is −11 + 27i across c and 2.5 + 44i along c. Depending on the polarisation, it reflects 67% across c and 65% along c, a contrast of 2 points.", "The absorption of a small sphere of it in water has no strong, clear peak between 0.5 and 5 eV, but rises to 73 μm² per μm³ by 5 eV. The sphere's plasmon needs ε₁ near −3.5 and a small ε₂.", "From 0.56 eV to 1.32 eV, ε₁ is negative for one polarisation and positive for another, and that is the widest of several such stretches. But to count as hyperbolic it has to be larger in size than ε₂ in both, and no such range is 0.05 eV wide. Within that stretch it comes nearest at 0.80 eV, where ε is −16 + 69i across c and 43 + 55i along c.", "The remaining notes are on the crystal's structure and ground state.", "The crystal's relaxation began in space group Cmcm with 6 atoms in the primitive cell, and ended within 0.03 Å of the higher symmetry of space group I4/mmm.", "Against the structure on which the magnetic orders were first compared, the lowest one's relaxation strains the crystal by up to 3.1% and shifts atoms by up to 0.09 Å."]}, "run_times": {"this_property": ["r²SCAN single point with independent-particle optics (6 atoms, 1,152 k-points, 104 bands, k·p interpolation between the k-points, spin-polarised): 2.7 min on 4 vCPUs (AMD EPYC)."]}}